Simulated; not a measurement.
{"formula": "CaAs2O6", "space_group": "C2/c", "property": "spin–orbit splittings at the band edges", "method": {"name": "r²SCAN with spin–orbit coupling", "program": "dft", "known_error": "In our tests on 11 semiconductors with no atom heavier than tellurium, r²SCAN's split-off energies were typically 5% under the measured ones (in Carrier and Wei, arXiv:cond-mat/0403409), while its gaps are usually too narrow, and its spin splittings have had only one test against measurement (Sakano et al., arXiv:1205.3005)."}, "notes": ["The bands, and so the gap, were made self-consistent with spin–orbit coupling, with no atom moved.", "The crystal has an inversion, which with time reversal keeps every level twofold, so no band's spins are split.", "The remaining notes are on the crystal's structure and ground state.", "The gap in r²SCAN is typically 20 to 30% too narrow, by our tests."], "values": {"r²SCAN_gap_without_the_coupling_eV": 3.71, "r²SCAN_gap_with_the_coupling_eV": 3.71, "valence_top_at": "Γ", "conduction_bottom_at": "Γ", "valence_spin_splitting_meV": 0, "valence_spin_splitting_coefficient_α_eV_Å": 0, "conduction_spin_splitting_meV": 0, "conduction_spin_splitting_coefficient_α_eV_Å": 0}, "structure": {"cell": {"a": 7.088, "b": 17.163, "c": 4.909, "beta": 133.75}, "sites": [["Ca", "4e", 0, 0.1519, 0.25], ["As", "4e", 0, 0.5347, 0.25], ["As", "4e", 0, 0.6932, 0.25], ["O", "8f", 0.1767, 0.2675, 0.1775], ["O", "8f", 0.2002, 0.3813, 0.8175], ["O", "8f", 0.1996, 0.4662, 0.2597]], "relaxed_in": "r²SCAN", "starting_structure": "a guess, made by putting other elements into another crystal's structure, and relaxing or resizing it with learned potentials"}, "ground_state": {"method": "r²SCAN", "program": "dft", "energy_above_hull_meV_per_atom": 80, "magnetic_order": "none"}, "notes_on_the_results": {"notes": ["Without the coupling, neither edge is a threefold level that lies clear of the other bands, so no split-off energy is given.", "The remaining notes are on the crystal's structure and ground state.", "The crystal lies 80 meV per atom above another structure of this formula, one from the Materials Project in space group P-31m."]}, "run_times": {"this_property": ["r²SCAN+SOC single point with band energies (18 atoms, 48 k-points, with a search for the band edges over many further k-points): 20 s on 16 vCPUs (AMD EPYC)."]}}